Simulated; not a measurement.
{"material": "monolayer WSi₂N₄ on Ir(110)", "family": "contacts to monolayer semiconductors", "design": {"channel": "WSi2N4", "contact": "Ir", "face": "(110)"}, "system": "monolayer WSi₂N₄ on Ir(110)", "channel": "WSi₂N₄", "contact": "Ir", "contact_structure": "fcc", "contact_face": "(110)", "method": "One unstrained sheet on a slab of the contact, relaxed in r²SCAN+rVV10 by our DFT code, with 0.1 eV of Gaussian smearing, from a structure that the learned potential PET-MAD had chosen and relaxed. The Fermi level and the electrostatic potential are from r²SCAN+rVV10 single points in our DFT code. The work of separation is from r²SCAN+rVV10 single points on the whole and its two parts, in our DFT code. The free sheet's HSE06 band edges, from our DFT code, with corrections for spin–orbit coupling and the k-mesh from r²SCAN+rVV10 in VASP 6.6.1 (our patched build), are placed by the electrostatic potential at the sheet's innermost atoms. The values are the cells' weighted mean. The sheet can shift the work function even of this contact's underside, so that is taken from a single point on each bare slab, with the contact's atoms left in place, in r²SCAN+rVV10 in our DFT code. The change in the vacuum level is counted from that bare underside too, so it includes any change that the sheet makes by moving the contact's top atoms.", "check_against_measurements": {"summary": "Against published spectra of 18 monolayers on clean conductors (such as those of Bruix et al.), hole barriers were 0.20 eV off (root mean square, and 0.64 at worst), and the change from one channel to another 0.13 eV off, while three monolayer transistors' electron barriers (Xing et al. and Liu et al.) were 0.16 to 0.63 eV under the calculated ones. The change from one contact to another is much less sure: in those spectra it was 0.23 eV off, no better than predicting no change (0.20), and in devices, mostly of thicker flakes that were calculated as one sheet, it was 0.34 eV off against 0.42, a gain that rests on one laboratory's series, with only 5 of 14 large calculated changes measured at half their size or more. One more measured contact gave no result, as its relaxation didn't settle. A later comparison, with one spectrum each of MoSSe, WSSe, PtTe₂, phosphorene, arsenene and PbI₂ (such as that of Sakano et al.), was worse: their hole barriers were 0.38 eV off (0.73 for phosphorene), and a change of channel 0.41 eV, against 0.73 for predicting none. Beyond those, only the dichalcogenides of Mo and W, PtSe₂, InSe and GaSe were compared. The other properties, the metallic compounds and most of the other contacts weren't.", "properties": {"electron barrier": {"bar": "missed, with an error of 0.23 eV in a change of contact in spectra, against 0.20 for predicting no change, though it met the bar in devices and, over all the spectra, for a change of channel", "least_change_taken_as_resolved": "0.45 eV"}, "hole barrier": {"bar": "missed, with an error of 0.23 eV in a change of contact in spectra, against 0.20 for predicting no change, though it met the bar in devices and, over all the spectra, for a change of channel", "least_change_taken_as_resolved": "0.45 eV"}}, "failed": {"a barrier's change between two contacts, against spectra": "an error in a change of 0.23 eV, against a bar of 0.40 and 0.20 for predicting no change, though it beat that against devices"}}, "limits": "This is an ideal, clean and static contact to an undoped sheet, unlike a metal that is evaporated straight onto one. The free sheet's edges are moved rigidly, which leaves out the contact's screening of the gap and the mixing of their states. Barriers read from transistors can be far lower. Only pure Fe, Co and Ni have spin, and no charge density wave is looked for, though a contact's free top layer can relax into one. A thin slab's work function and the change in its vacuum level swing with its thickness, and the sheet can settle differently on each slab. Here the two slabs' changes are 0.23 eV apart (4.6% of the work function).", "definitions": "The electron barrier is the sheet's conduction edge less the Fermi level, and the hole barrier the Fermi level less its valence edge. The spacing is between the two facing planes of atoms. Each element of the sheet's lower face counts as a plane of its own, and the spacing is to the mean height of whichever lies lower. The work of separation parts the two without letting either relax.", "free_sheet": {"structure": "MoSi₂N₄ type (α₁)", "lattice_A": [2.892, 2.892], "ionisation_energy_eV": 5.548, "electron_affinity_eV": 2.854}, "values": {"electron_barrier_eV": 0.958, "hole_barrier_eV": 1.736, "work_function_of_slab_underside_eV": 5.085, "vacuum_level_change_on_adding_sheet_eV": -1.272, "rigid_work_of_separation_J_per_m2": 0.717, "spacing_between_outer_planes_A": 2.544}, "cells": [{"contact_thickness": "6 planes", "contact_strains": [-0.002, -0.0222], "area_A2": 101.39, "weight": 0.5, "values": {"electron_barrier_eV": 0.805, "hole_barrier_eV": 1.889, "work_function_of_slab_underside_eV": 5.049, "vacuum_level_change_on_adding_sheet_eV": -1.389, "rigid_work_of_separation_J_per_m2": 0.834, "spacing_between_outer_planes_A": 2.316}, "largest_force_eV_per_A": 0.031, "structure_from_learned_potential": {"cell_A": [[-1.446, 7.513, 0.0], [-13.013, -2.504, 0.0], [0.0, 0.0, 30.048]], "symbols": ["W", "N", "Si", "N", "N", "Si", "N", "W", "N", "Si", "N", "N", "Si", "N", "W", "N", "Si", "N", "N", "Si", "N", "W", "N", "Si", "N", "N", "Si", "N", "W", "N", "Si", "N", "N", "Si", "N", "W", "N", "Si", "N", "N", "Si", "N", "W", "N", "Si", "N", "N", "Si", "N", "W", "N", "Si", "N", "N", "Si", "N", "W", "N", "Si", "N", "N", "Si", "N", "W", "N", "Si", "N", "N", "Si", "N", "W", "N", "Si", "N", "N", "Si", "N", "W", "N", "Si", "N", "N", "Si", "N", "W", "N", "Si", "N", "N", "Si", "N", "W", "N", "Si", "N", "N", "Si", "N", "Ir", "Ir", "Ir", "Ir", "Ir", "Ir", "Ir", "Ir", "Ir", "Ir", "Ir", "Ir", "Ir", "Ir", "Ir", "Ir", "Ir", "Ir", "Ir", "Ir", "Ir", "Ir", "Ir", "Ir", "Ir", "Ir", "Ir", "Ir", "Ir", "Ir", "Ir", "Ir", "Ir", "Ir", "Ir", "Ir", "Ir", "Ir", "Ir", "Ir", "Ir", "Ir", "Ir", "Ir", "Ir", "Ir", "Ir", "Ir", "Ir", "Ir", "Ir", "Ir", "Ir", "Ir", "Ir", "Ir", "Ir", "Ir", "Ir", "Ir"], "positions_A": [[-12.795, -0.035, 19.539], [-12.793, 1.635, 20.814], [-12.793, 1.634, 22.542], [-11.347, 0.801, 23.048], [-12.788, 1.628, 18.276], [-12.77, 1.65, 16.569], [-11.327, 0.825, 16.016], [-14.235, 2.471, 19.548], [-14.241, 4.142, 20.814], [-14.24, 4.139, 22.541], [-12.793, 3.305, 23.047], [-14.239, 4.15, 18.285], [-14.24, 4.122, 16.58], [-12.789, 3.309, 16.111], [-9.907, -0.032, 19.54], [-9.903, 1.637, 20.815], [-9.902, 1.636, 22.542], [-8.455, 0.802, 23.047], [-9.906, 1.636, 18.283], [-9.891, 1.654, 16.581], [-8.453, 0.83, 16.052], [-11.347, 2.475, 19.551], [-11.346, 4.146, 20.815], [-11.347, 4.141, 22.542], [-9.9, 3.307, 23.048], [-11.341, 4.156, 18.284], [-11.349, 4.135, 16.58], [-9.897, 3.315, 16.092], [-12.795, 4.981, 19.547], [-12.796, 6.648, 20.808], [-12.794, 6.645, 22.538], [-11.348, 5.812, 23.046], [-12.806, 6.65, 18.244], [-12.815, 6.65, 16.531], [-11.384, 5.8, 16.002], [-7.016, -0.034, 19.541], [-7.009, 1.636, 20.812], [-7.009, 1.635, 22.54], [-5.563, 0.8, 23.045], [-7.012, 1.642, 18.28], [-7.0, 1.637, 16.579], [-5.566, 0.803, 16.073], [-8.454, 2.475, 19.549], [-8.452, 4.144, 20.812], [-8.455, 4.141, 22.54], [-7.008, 3.306, 23.045], [-8.436, 4.148, 18.266], [-8.452, 4.138, 16.557], [-6.98, 3.303, 16.034], [-9.898, 4.981, 19.544], [-9.905, 6.648, 20.808], [-9.903, 6.646, 22.538], [-8.457, 5.811, 23.045], [-9.919, 6.646, 18.252], [-9.93, 6.662, 16.536], [-8.499, 5.808, 16.01], [-4.123, -0.036, 19.541], [-4.117, 1.633, 20.809], [-4.118, 1.634, 22.538], [-2.671, 0.8, 23.044], [-4.108, 1.636, 18.262], [-4.112, 1.616, 16.552], [-2.673, 0.768, 16.016], [-5.558, 2.469, 19.543], [-5.558, 4.139, 20.81], [-5.563, 4.139, 22.538], [-4.117, 3.304, 23.045], [-5.543, 4.136, 18.261], [-5.543, 4.14, 16.551], [-4.071, 3.297, 16.014], [-7.003, 4.975, 19.542], [-7.014, 6.645, 20.809], [-7.011, 6.644, 22.538], [-5.565, 5.809, 23.044], [-7.027, 6.635, 18.266], [-7.031, 6.649, 16.555], [-5.59, 5.808, 16.042], [-1.229, -0.033, 19.543], [-1.226, 1.634, 20.808], [-1.226, 1.634, 22.537], [0.22, 0.801, 23.046], [-1.226, 1.635, 18.245], [-1.232, 1.619, 16.532], [0.204, 0.772, 15.992], [-2.668, 2.466, 19.542], [-2.668, 4.137, 20.811], [-2.671, 4.138, 22.54], [-1.225, 3.304, 23.046], [-2.656, 4.125, 18.271], [-2.64, 4.14, 16.564], [-1.185, 3.306, 16.008], [-4.111, 4.972, 19.544], [-4.121, 6.643, 20.811], [-4.119, 6.642, 22.538], [-2.672, 5.808, 23.046], [-4.13, 6.641, 18.277], [-4.122, 6.625, 16.571], [-2.671, 5.8, 16.103], [-0.837, 3.728, 13.64], [0.076, 0.077, 13.632], [-3.463, 3.266, 13.628], [-2.536, -0.4, 13.596], [-6.049, 2.761, 13.583], [-5.08, -1.011, 13.595], [-8.595, 2.184, 13.58], [-7.674, -1.518, 13.63], [-11.206, 1.674, 13.618], [-10.301, -1.984, 13.636], [-12.797, 3.381, 12.365], [-12.072, -0.376, 12.312], [-2.383, 5.408, 12.359], [-1.669, 1.653, 12.316], [-4.981, 4.899, 12.324], [-4.276, 1.142, 12.337], [-7.594, 4.375, 12.318], [-6.86, 0.606, 12.336], [-10.196, 3.864, 12.345], [-9.461, 0.101, 12.32], [-10.411, -2.003, 11.014], [-11.134, 1.753, 11.014], [0.0, 0.0, 11.014], [-0.723, 3.757, 11.014], [-2.603, -0.501, 11.014], [-3.326, 3.256, 11.014], [-5.205, -1.002, 11.014], [-5.928, 2.755, 11.014], [-7.808, -1.503, 11.014], [-8.531, 2.254, 11.014], [-9.471, 0.125, 9.59], [-10.194, 3.882, 9.59], [-12.074, -0.376, 9.59], [-12.796, 3.381, 9.59], [-1.663, 1.628, 9.59], [-2.386, 5.384, 9.59], [-4.266, 1.127, 9.59], [-4.988, 4.884, 9.59], [-6.868, 0.626, 9.59], [-7.591, 4.383, 9.59], [-8.531, 2.254, 8.225], [-9.254, 6.011, 8.225], [-11.134, 1.753, 8.225], [-11.857, 5.51, 8.225], [-0.723, 3.757, 8.225], [-1.446, 7.513, 8.225], [-3.326, 3.256, 8.225], [-4.049, 7.012, 8.225], [-5.928, 2.755, 8.225], [-6.651, 6.512, 8.225], [-7.591, 4.383, 7.0], [-6.868, 0.626, 7.0], [-10.194, 3.882, 7.0], [-9.471, 0.125, 7.0], [-12.796, 3.381, 7.0], [-12.074, -0.376, 7.0], [-2.386, 5.384, 7.0], [-1.663, 1.628, 7.0], [-4.988, 4.884, 7.0], [-4.266, 1.127, 7.0]]}, "structure_after_dft": {"cell_A": [[-1.446, 7.513, 0.0], [-13.013, -2.504, 0.0], [0.0, 0.0, 30.048]], "symbols": ["W", "N", "Si", "N", "N", "Si", "N", "W", "N", "Si", "N", "N", "Si", "N", "W", "N", "Si", "N", "N", "Si", "N", "W", "N", "Si", "N", "N", "Si", "N", "W", "N", "Si", "N", "N", "Si", "N", "W", "N", "Si", "N", "N", "Si", "N", "W", "N", "Si", "N", "N", "Si", "N", "W", "N", "Si", "N", "N", "Si", "N", "W", "N", "Si", "N", "N", "Si", "N", "W", "N", "Si", "N", "N", "Si", "N", "W", "N", "Si", "N", "N", "Si", "N", "W", "N", "Si", "N", "N", "Si", "N", "W", "N", "Si", "N", "N", "Si", "N", "W", "N", "Si", "N", "N", "Si", "N", "Ir", "Ir", "Ir", "Ir", "Ir", "Ir", "Ir", "Ir", "Ir", "Ir", "Ir", "Ir", "Ir", "Ir", "Ir", "Ir", "Ir", "Ir", "Ir", "Ir", "Ir", "Ir", "Ir", "Ir", "Ir", "Ir", "Ir", "Ir", "Ir", "Ir", "Ir", "Ir", "Ir", "Ir", "Ir", "Ir", "Ir", "Ir", "Ir", "Ir", "Ir", "Ir", "Ir", "Ir", "Ir", "Ir", "Ir", "Ir", "Ir", "Ir", "Ir", "Ir", "Ir", "Ir", "Ir", "Ir", "Ir", "Ir", "Ir", "Ir"], "positions_A": [[-12.789, -0.032, 19.499], [-12.786, 1.637, 20.752], [-12.787, 1.637, 22.486], [-11.341, 0.803, 22.981], [-12.778, 1.628, 18.25], [-12.76, 1.655, 16.512], [-11.311, 0.825, 16.007], [-14.227, 2.472, 19.498], [-14.237, 4.143, 20.747], [-14.234, 4.142, 22.481], [-12.788, 3.308, 22.977], [-14.228, 4.153, 18.251], [-14.226, 4.118, 16.506], [-12.768, 3.312, 16.116], [-9.899, -0.03, 19.491], [-9.896, 1.637, 20.754], [-9.895, 1.638, 22.488], [-8.448, 0.803, 22.977], [-9.9, 1.642, 18.264], [-9.882, 1.666, 16.538], [-8.444, 0.852, 16.054], [-11.341, 2.477, 19.508], [-11.341, 4.15, 20.754], [-11.341, 4.144, 22.486], [-9.894, 3.309, 22.978], [-11.338, 4.159, 18.27], [-11.345, 4.142, 16.545], [-9.891, 3.331, 16.11], [-12.791, 4.982, 19.502], [-12.789, 6.651, 20.748], [-12.787, 6.648, 22.483], [-11.34, 5.815, 22.976], [-12.803, 6.653, 18.228], [-12.82, 6.656, 16.499], [-11.405, 5.802, 16.0], [-7.01, -0.035, 19.482], [-7.001, 1.632, 20.749], [-7.002, 1.636, 22.483], [-5.556, 0.8, 22.973], [-7.008, 1.648, 18.267], [-6.993, 1.647, 16.546], [-5.558, 0.832, 16.093], [-8.449, 2.476, 19.51], [-8.444, 4.15, 20.75], [-8.448, 4.144, 22.483], [-7.001, 3.307, 22.973], [-8.434, 4.148, 18.258], [-8.449, 4.142, 16.538], [-6.981, 3.311, 16.049], [-9.894, 4.986, 19.498], [-9.898, 6.652, 20.741], [-9.895, 6.649, 22.478], [-8.449, 5.814, 22.97], [-9.916, 6.648, 18.208], [-9.934, 6.668, 16.444], [-8.509, 5.793, 16.002], [-4.115, -0.041, 19.476], [-4.109, 1.626, 20.745], [-4.11, 1.633, 22.479], [-2.664, 0.798, 22.971], [-4.096, 1.642, 18.249], [-4.105, 1.624, 16.524], [-2.668, 0.789, 16.006], [-5.551, 2.468, 19.503], [-5.549, 4.142, 20.744], [-5.555, 4.14, 22.477], [-4.11, 3.303, 22.972], [-5.538, 4.131, 18.244], [-5.54, 4.136, 16.52], [-4.064, 3.3, 16.016], [-6.996, 4.978, 19.492], [-7.006, 6.646, 20.735], [-7.003, 6.646, 22.471], [-5.558, 5.811, 22.966], [-7.023, 6.634, 18.214], [-7.032, 6.654, 16.452], [-5.598, 5.784, 16.026], [-1.225, -0.039, 19.485], [-1.218, 1.629, 20.747], [-1.219, 1.634, 22.48], [0.228, 0.802, 22.976], [-1.22, 1.638, 18.236], [-1.232, 1.621, 16.513], [0.198, 0.787, 15.989], [-2.66, 2.465, 19.505], [-2.661, 4.14, 20.748], [-2.665, 4.14, 22.481], [-1.22, 3.304, 22.976], [-2.646, 4.115, 18.254], [-2.627, 4.133, 16.526], [-1.171, 3.296, 16.006], [-4.102, 4.974, 19.488], [-4.115, 6.642, 20.734], [-4.112, 6.644, 22.471], [-2.667, 5.81, 22.971], [-4.123, 6.638, 18.214], [-4.108, 6.609, 16.442], [-2.641, 5.773, 16.12], [-0.808, 3.713, 13.744], [0.059, 0.057, 13.741], [-3.448, 3.261, 13.735], [-2.554, -0.392, 13.735], [-6.048, 2.777, 13.687], [-5.081, -1.033, 13.732], [-8.588, 2.204, 13.67], [-7.701, -1.502, 13.757], [-11.186, 1.67, 13.722], [-10.328, -1.983, 13.738], [-12.797, 3.379, 12.494], [-12.075, -0.378, 12.437], [-2.388, 5.407, 12.5], [-1.669, 1.644, 12.438], [-4.983, 4.898, 12.439], [-4.272, 1.13, 12.463], [-7.594, 4.383, 12.438], [-6.858, 0.608, 12.467], [-10.195, 3.867, 12.474], [-9.463, 0.105, 12.447], [-10.411, -2.003, 11.126], [-11.134, 1.753, 11.126], [0.0, 0.0, 11.126], [-0.723, 3.757, 11.126], [-2.603, -0.501, 11.126], [-3.326, 3.256, 11.126], [-5.205, -1.002, 11.126], [-5.928, 2.755, 11.126], [-7.808, -1.503, 11.126], [-8.531, 2.254, 11.126], [-9.471, 0.125, 9.742], [-10.194, 3.882, 9.742], [-12.074, -0.376, 9.742], [-12.796, 3.381, 9.742], [-1.663, 1.628, 9.742], [-2.386, 5.384, 9.742], [-4.266, 1.127, 9.742], [-4.988, 4.884, 9.742], [-6.868, 0.626, 9.742], [-7.591, 4.383, 9.742], [-8.531, 2.254, 8.345], [-9.254, 6.011, 8.345], [-11.134, 1.753, 8.345], [-11.857, 5.51, 8.345], [-0.723, 3.757, 8.345], [-1.446, 7.513, 8.345], [-3.326, 3.256, 8.345], [-4.049, 7.012, 8.345], [-5.928, 2.755, 8.345], [-6.651, 6.512, 8.345], [-7.591, 4.383, 7.149], [-6.868, 0.626, 7.149], [-10.194, 3.882, 7.149], [-9.471, 0.125, 7.149], [-12.796, 3.381, 7.149], [-12.074, -0.376, 7.149], [-2.386, 5.384, 7.149], [-1.663, 1.628, 7.149], [-4.988, 4.884, 7.149], [-4.266, 1.127, 7.149]]}}, {"contact_thickness": "7 planes", "contact_strains": [-0.002, -0.0222], "area_A2": 101.39, "weight": 0.5, "values": {"electron_barrier_eV": 1.111, "hole_barrier_eV": 1.583, "work_function_of_slab_underside_eV": 5.121, "vacuum_level_change_on_adding_sheet_eV": -1.154, "rigid_work_of_separation_J_per_m2": 0.599, "spacing_between_outer_planes_A": 2.771}, "largest_force_eV_per_A": 0.006, "structure_from_learned_potential": {"cell_A": [[-1.446, 7.513, 0.0], [-13.013, -2.504, 0.0], [0.0, 0.0, 31.51]], "symbols": ["W", "N", "Si", "N", "N", "Si", "N", "W", "N", "Si", "N", "N", "Si", "N", "W", "N", "Si", "N", "N", "Si", "N", "W", "N", "Si", "N", "N", "Si", "N", "W", "N", "Si", "N", "N", "Si", "N", "W", "N", "Si", "N", "N", "Si", "N", "W", "N", "Si", "N", "N", "Si", "N", "W", "N", "Si", "N", "N", "Si", "N", "W", "N", "Si", "N", "N", "Si", "N", "W", "N", "Si", "N", "N", "Si", "N", "W", "N", "Si", "N", "N", "Si", "N", "W", "N", "Si", "N", "N", "Si", "N", "W", "N", "Si", "N", "N", "Si", "N", "W", "N", "Si", "N", "N", "Si", "N", "Ir", "Ir", "Ir", "Ir", "Ir", "Ir", "Ir", "Ir", "Ir", "Ir", "Ir", "Ir", "Ir", "Ir", "Ir", "Ir", "Ir", "Ir", "Ir", "Ir", "Ir", "Ir", "Ir", "Ir", "Ir", "Ir", "Ir", "Ir", "Ir", "Ir", "Ir", "Ir", "Ir", "Ir", "Ir", "Ir", "Ir", "Ir", "Ir", "Ir", "Ir", "Ir", "Ir", "Ir", "Ir", "Ir", "Ir", "Ir", "Ir", "Ir", "Ir", "Ir", "Ir", "Ir", "Ir", "Ir", "Ir", "Ir", "Ir", "Ir", "Ir", "Ir", "Ir", "Ir", "Ir", "Ir", "Ir", "Ir", "Ir", "Ir"], "positions_A": [[-25.003, 3.592, 21.012], [-25.003, 5.262, 22.277], [-25.004, 5.258, 24.004], [-23.556, 4.424, 24.51], [-24.996, 5.271, 19.743], [-25.005, 5.254, 18.035], [-23.551, 4.43, 17.542], [-26.45, 6.098, 21.009], [-26.453, 7.766, 22.271], [-26.45, 7.763, 24.001], [-25.004, 6.929, 24.509], [-26.462, 7.766, 19.711], [-26.47, 7.771, 17.996], [-25.038, 6.921, 17.468], [-22.11, 3.59, 21.011], [-22.108, 5.26, 22.275], [-22.111, 5.257, 24.003], [-20.664, 4.422, 24.509], [-22.095, 5.262, 19.732], [-22.107, 5.257, 18.02], [-20.637, 4.422, 17.496], [-23.554, 6.096, 21.008], [-23.561, 7.764, 22.273], [-23.559, 7.762, 24.002], [-22.112, 6.928, 24.508], [-23.574, 7.758, 19.723], [-23.581, 7.775, 18.007], [-22.146, 6.927, 17.485], [-25.009, 8.598, 21.003], [-25.004, 10.267, 22.277], [-25.003, 10.266, 24.005], [-23.557, 9.432, 24.51], [-25.008, 10.268, 19.745], [-24.994, 10.279, 18.039], [-23.556, 9.45, 17.528], [-19.215, 3.586, 21.007], [-19.215, 5.256, 22.274], [-19.219, 5.256, 24.002], [-17.772, 4.421, 24.508], [-19.202, 5.25, 19.731], [-19.199, 5.259, 18.019], [-17.734, 4.42, 17.476], [-20.66, 6.092, 21.007], [-20.669, 7.762, 22.273], [-20.666, 7.761, 24.001], [-19.22, 6.926, 24.508], [-20.681, 7.755, 19.733], [-20.679, 7.761, 18.019], [-19.232, 6.923, 17.531], [-22.117, 8.596, 21.004], [-22.111, 10.266, 22.276], [-22.111, 10.265, 24.003], [-20.664, 9.431, 24.508], [-22.111, 10.271, 19.74], [-22.106, 10.264, 18.034], [-20.668, 9.428, 17.524], [-16.325, 3.586, 21.003], [-16.325, 5.256, 22.274], [-16.327, 5.256, 24.002], [-14.881, 4.422, 24.509], [-16.316, 5.246, 19.733], [-16.301, 5.263, 18.022], [-14.85, 4.43, 17.471], [-17.768, 6.091, 21.008], [-17.776, 7.762, 22.274], [-17.774, 7.76, 24.002], [-16.328, 6.926, 24.509], [-17.78, 7.764, 19.742], [-17.776, 7.747, 18.033], [-16.325, 6.924, 17.562], [-19.223, 8.596, 21.004], [-19.218, 10.264, 22.272], [-19.219, 10.264, 24.0], [-17.772, 9.431, 24.507], [-19.213, 10.268, 19.722], [-19.218, 10.252, 18.008], [-17.78, 9.406, 17.476], [-13.439, 3.589, 21.001], [-13.437, 5.258, 22.276], [-13.436, 5.257, 24.004], [-11.99, 4.423, 24.51], [-13.434, 5.253, 19.738], [-13.418, 5.272, 18.03], [-11.976, 4.445, 17.49], [-14.879, 6.094, 21.009], [-14.883, 7.765, 22.276], [-14.882, 7.761, 24.003], [-13.436, 6.927, 24.51], [-14.88, 7.774, 19.745], [-14.883, 7.752, 18.037], [-13.433, 6.934, 17.563], [-16.33, 8.6, 21.006], [-16.328, 10.267, 22.27], [-16.328, 10.266, 24.0], [-14.882, 9.432, 24.508], [-16.33, 10.269, 19.709], [-16.338, 10.258, 17.993], [-14.902, 9.413, 17.459], [-0.653, 3.802, 15.018], [-0.086, -0.031, 15.02], [-3.276, 3.329, 14.988], [-2.715, -0.498, 15.016], [-5.846, 2.777, 14.976], [-5.308, -0.998, 14.971], [-8.42, 2.238, 14.994], [-7.862, -1.545, 14.963], [-11.035, 1.758, 15.018], [-10.459, -2.062, 14.989], [-12.792, 3.375, 13.722], [-12.073, -0.383, 13.77], [-2.39, 5.403, 13.725], [-1.662, 1.647, 13.772], [-4.998, 4.902, 13.739], [-4.261, 1.151, 13.744], [-7.587, 4.37, 13.741], [-6.867, 0.624, 13.719], [-10.183, 3.857, 13.734], [-9.472, 0.104, 13.746], [-10.411, -2.003, 12.36], [-11.134, 1.753, 12.36], [0.0, 0.0, 12.36], [-0.723, 3.757, 12.36], [-2.603, -0.501, 12.36], [-3.326, 3.256, 12.36], [-5.205, -1.002, 12.36], [-5.928, 2.755, 12.36], [-7.808, -1.503, 12.36], [-8.531, 2.254, 12.36], [-9.471, 0.125, 10.986], [-10.194, 3.882, 10.986], [-12.074, -0.376, 10.986], [-12.796, 3.381, 10.986], [-1.663, 1.628, 10.986], [-2.386, 5.384, 10.986], [-4.266, 1.127, 10.986], [-4.988, 4.884, 10.986], [-6.868, 0.626, 10.986], [-7.591, 4.383, 10.986], [-8.531, 2.254, 9.642], [-9.254, 6.011, 9.642], [-11.134, 1.753, 9.642], [-11.857, 5.51, 9.642], [-0.723, 3.757, 9.642], [-1.446, 7.513, 9.642], [-3.326, 3.256, 9.642], [-4.049, 7.012, 9.642], [-5.928, 2.755, 9.642], [-6.651, 6.512, 9.642], [-7.591, 4.383, 8.228], [-6.868, 0.626, 8.228], [-10.194, 3.882, 8.228], [-9.471, 0.125, 8.228], [-12.796, 3.381, 8.228], [-12.074, -0.376, 8.228], [-2.386, 5.384, 8.228], [-1.663, 1.628, 8.228], [-4.988, 4.884, 8.228], [-4.266, 1.127, 8.228], [-6.651, 6.512, 7.0], [-5.928, 2.755, 7.0], [-9.254, 6.011, 7.0], [-8.531, 2.254, 7.0], [-11.857, 5.51, 7.0], [-11.134, 1.753, 7.0], [-1.446, 7.513, 7.0], [-0.723, 3.757, 7.0], [-4.049, 7.012, 7.0], [-3.326, 3.256, 7.0]]}, "structure_after_dft": {"cell_A": [[-1.446, 7.513, 0.0], [-13.013, -2.504, 0.0], [0.0, 0.0, 31.51]], "symbols": ["W", "N", "Si", "N", "N", "Si", "N", "W", "N", "Si", "N", "N", "Si", "N", "W", "N", "Si", "N", "N", "Si", "N", "W", "N", "Si", "N", "N", "Si", "N", "W", "N", "Si", "N", "N", "Si", "N", "W", "N", "Si", "N", "N", "Si", "N", "W", "N", "Si", "N", "N", "Si", "N", "W", "N", "Si", "N", "N", "Si", "N", "W", "N", "Si", "N", "N", "Si", "N", "W", "N", "Si", "N", "N", "Si", "N", "W", "N", "Si", "N", "N", "Si", "N", "W", "N", "Si", "N", "N", "Si", "N", "W", "N", "Si", "N", "N", "Si", "N", "W", "N", "Si", "N", "N", "Si", "N", "Ir", "Ir", "Ir", "Ir", "Ir", "Ir", "Ir", "Ir", "Ir", "Ir", "Ir", "Ir", "Ir", "Ir", "Ir", "Ir", "Ir", "Ir", "Ir", "Ir", "Ir", "Ir", "Ir", "Ir", "Ir", "Ir", "Ir", "Ir", "Ir", "Ir", "Ir", "Ir", "Ir", "Ir", "Ir", "Ir", "Ir", "Ir", "Ir", "Ir", "Ir", "Ir", "Ir", "Ir", "Ir", "Ir", "Ir", "Ir", "Ir", "Ir", "Ir", "Ir", "Ir", "Ir", "Ir", "Ir", "Ir", "Ir", "Ir", "Ir", "Ir", "Ir", "Ir", "Ir", "Ir", "Ir", "Ir", "Ir", "Ir", "Ir"], "positions_A": [[-25.02, 3.572, 21.081], [-25.02, 5.242, 22.332], [-25.02, 5.24, 24.066], [-23.574, 4.405, 24.56], [-25.018, 5.247, 19.833], [-25.022, 5.239, 18.101], [-23.571, 4.412, 17.634], [-26.466, 6.077, 21.08], [-26.467, 7.746, 22.329], [-26.466, 7.745, 24.064], [-25.02, 6.91, 24.559], [-26.471, 7.744, 19.818], [-26.477, 7.75, 18.082], [-25.039, 6.908, 17.588], [-22.127, 3.57, 21.084], [-22.126, 5.24, 22.334], [-22.128, 5.24, 24.068], [-20.681, 4.405, 24.561], [-22.122, 5.241, 19.836], [-22.127, 5.24, 18.104], [-20.673, 4.407, 17.623], [-23.573, 6.076, 21.082], [-23.576, 7.745, 22.331], [-23.574, 7.745, 24.065], [-22.128, 6.91, 24.56], [-23.581, 7.741, 19.822], [-23.584, 7.75, 18.085], [-22.143, 6.906, 17.611], [-25.022, 8.579, 21.077], [-25.021, 10.248, 22.332], [-25.02, 10.249, 24.066], [-23.574, 9.414, 24.56], [-25.02, 10.25, 19.833], [-25.013, 10.255, 18.099], [-23.571, 9.422, 17.622], [-19.234, 3.568, 21.084], [-19.232, 5.239, 22.333], [-19.235, 5.24, 24.067], [-17.789, 4.405, 24.56], [-19.229, 5.234, 19.833], [-19.229, 5.241, 18.101], [-17.775, 4.404, 17.603], [-20.679, 6.074, 21.083], [-20.683, 7.744, 22.332], [-20.682, 7.744, 24.066], [-19.236, 6.91, 24.56], [-20.688, 7.741, 19.83], [-20.687, 7.743, 18.093], [-19.242, 6.904, 17.632], [-22.13, 8.578, 21.08], [-22.128, 10.247, 22.334], [-22.127, 10.248, 24.068], [-20.681, 9.414, 24.561], [-22.127, 10.25, 19.835], [-22.125, 10.247, 18.102], [-20.682, 9.414, 17.624], [-16.343, 3.569, 21.08], [-16.341, 5.239, 22.331], [-16.343, 5.24, 24.065], [-14.897, 4.405, 24.558], [-16.339, 5.234, 19.828], [-16.333, 5.244, 18.094], [-14.884, 4.407, 17.594], [-17.787, 6.074, 21.081], [-17.79, 7.744, 22.331], [-17.79, 7.744, 24.065], [-16.344, 6.909, 24.559], [-17.792, 7.746, 19.831], [-17.79, 7.737, 18.094], [-16.343, 6.906, 17.636], [-19.237, 8.578, 21.08], [-19.234, 10.247, 22.332], [-19.235, 10.248, 24.067], [-17.789, 9.414, 24.559], [-19.234, 10.25, 19.829], [-19.236, 10.243, 18.096], [-17.794, 9.408, 17.603], [-13.453, 3.571, 21.077], [-13.452, 5.24, 22.33], [-13.452, 5.24, 24.065], [-12.007, 4.405, 24.559], [-13.451, 5.238, 19.828], [-13.443, 5.248, 18.092], [-11.998, 4.413, 17.606], [-14.896, 6.076, 21.078], [-14.898, 7.745, 22.33], [-14.898, 7.744, 24.065], [-13.452, 6.909, 24.559], [-14.898, 7.751, 19.83], [-14.899, 7.739, 18.095], [-13.45, 6.914, 17.635], [-16.345, 8.58, 21.079], [-16.343, 10.249, 22.33], [-16.343, 10.248, 24.064], [-14.898, 9.414, 24.558], [-16.344, 10.249, 19.82], [-16.35, 10.247, 18.087], [-14.911, 9.41, 17.584], [-0.698, 3.773, 14.856], [-0.031, -0.017, 14.854], [-3.31, 3.276, 14.847], [-2.643, -0.506, 14.844], [-5.904, 2.759, 14.835], [-5.239, -0.998, 14.827], [-8.493, 2.249, 14.839], [-7.826, -1.507, 14.828], [-11.096, 1.757, 14.851], [-10.427, -2.022, 14.844], [-12.796, 3.381, 13.627], [-12.074, -0.382, 13.662], [-2.389, 5.389, 13.624], [-1.665, 1.64, 13.665], [-4.992, 4.884, 13.634], [-4.266, 1.142, 13.64], [-7.589, 4.377, 13.649], [-6.866, 0.625, 13.62], [-10.19, 3.876, 13.64], [-9.469, 0.112, 13.639], [-10.411, -2.003, 12.214], [-11.134, 1.753, 12.214], [0.0, 0.0, 12.214], [-0.723, 3.757, 12.214], [-2.603, -0.501, 12.214], [-3.326, 3.256, 12.214], [-5.205, -1.002, 12.214], [-5.928, 2.755, 12.214], [-7.808, -1.503, 12.214], [-8.531, 2.254, 12.214], [-9.471, 0.125, 10.87], [-10.194, 3.882, 10.87], [-12.074, -0.376, 10.87], [-12.796, 3.381, 10.87], [-1.663, 1.628, 10.87], [-2.386, 5.384, 10.87], [-4.266, 1.127, 10.87], [-4.988, 4.884, 10.87], [-6.868, 0.626, 10.87], [-7.591, 4.383, 10.87], [-8.531, 2.254, 9.548], [-9.254, 6.011, 9.548], [-11.134, 1.753, 9.548], [-11.857, 5.51, 9.548], [-0.723, 3.757, 9.548], [-1.446, 7.513, 9.548], [-3.326, 3.256, 9.548], [-4.049, 7.012, 9.548], [-5.928, 2.755, 9.548], [-6.651, 6.512, 9.548], [-7.591, 4.383, 8.104], [-6.868, 0.626, 8.104], [-10.194, 3.882, 8.104], [-9.471, 0.125, 8.104], [-12.796, 3.381, 8.104], [-12.074, -0.376, 8.104], [-2.386, 5.384, 8.104], [-1.663, 1.628, 8.104], [-4.988, 4.884, 8.104], [-4.266, 1.127, 8.104], [-6.651, 6.512, 6.905], [-5.928, 2.755, 6.905], [-9.254, 6.011, 6.905], [-8.531, 2.254, 6.905], [-11.857, 5.51, 6.905], [-11.134, 1.753, 6.905], [-1.446, 7.513, 6.905], [-0.723, 3.757, 6.905], [-4.049, 7.012, 6.905], [-3.326, 3.256, 6.905]]}}], "run_times": ["starting structure from the learned potential PET-MAD, 2 runs (158 to 168 atoms): 139 to 142 s each on 16 vCPUs (Intel Xeon).", "r²SCAN+rVV10 relaxation in our DFT code, 2 runs (158 to 168 atoms): 1,043 to 2,582 s each on 60 vCPUs (AMD EPYC, Intel Xeon).", "r²SCAN+rVV10 single point in our DFT code, 2 runs (158 to 168 atoms): 230 to 256 s each on 60 vCPUs (AMD EPYC, Intel Xeon).", "r²SCAN+rVV10 single points on the whole and its two parts in our DFT code, 2 runs (158 to 168 atoms): 263 to 391 s each on 60 vCPUs (AMD EPYC).", "single point in r²SCAN+rVV10, in our DFT code, 2 runs (60 to 70 atoms): 131 to 408 s each on 16 vCPUs (Intel Xeon)."]}